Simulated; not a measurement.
{"formula": "CaIn2", "space_group": "P6_3/mmc", "property": "Raman spectrum", "method": {"name": "harmonic modes at Γ, from force constants by perturbation theory in r²SCAN", "program": "The DFT code, with our own scripts for the modes and their symmetries", "known_error": "In our tests on 8 metals, half of 23 measured Raman lines were met within 2.1%, but three were 13 to 15% off."}, "notes": ["The lines' areas aren't calculated.", "The k-points can move a metal's low modes far: in our tests a denser mesh raised one by half in one metal, and made a large imaginary one real in another."], "caution": "Some of these results are doubtful; see the notes after them.", "values": {"lines_allowed_by_symmetry": 4, "strongest_line_cm-1": null, "strongest_line_percent_of_area": null, "strongest_line_efficiency_1e-9_per_cm_per_sr": null, "total_efficiency_1e-9_per_cm_per_sr": null, "lines": [{"frequency_cm-1": 117, "symmetry": "A1g", "kinetic_energy_and_motion": "In 100%"}, {"frequency_cm-1": 124, "symmetry": "E2g", "kinetic_energy_and_motion": "In 56%, Ca 44%"}, {"frequency_cm-1": 154, "symmetry": "E1g", "kinetic_energy_and_motion": "In 100%"}, {"frequency_cm-1": 178, "symmetry": "E2g", "kinetic_energy_and_motion": "Ca 56%, In 44%"}], "optical_modes_by_where_symmetry_allows_them": {"Raman": "A1g + E1g + 2E2g", "infrared": "A2u + E1u", "neither Raman nor infrared": "2B1g + B2u + E2u"}}, "structure": {"cell": {"a": 4.899, "c": 7.804}, "sites": [["Ca", "2b", 0, 0, 0.25], ["In", "4f", "1/3", "2/3", 0.0498]], "relaxed_in": "r²SCAN", "starting_structure": "a calculated one from the Materials Project"}, "ground_state": {"method": "r²SCAN", "program": "dft", "energy_above_hull_meV_per_atom": 0, "magnetic_order": "none"}, "notes_on_the_results": {"notes": ["In r²SCAN the crystal has no gap, so any laser would be in resonance.", "A separate calculation of its harmonic spectrum, by frozen waves, found no imaginary mode at its own wavevectors.", "The remaining notes are on the crystal's structure and ground state.", "Learned potentials relaxed some other structures of this formula and put them higher, and DFT didn't calculate them, so one may still be lower."]}, "run_times": {"this_property": ["r²SCAN DFPT Γ-point phonons with their ground state (6 atoms, 700 k-points): 2.0 min on 16 vCPUs (AMD EPYC)."]}}